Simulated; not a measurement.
{"formula": "ZrFe4Zn8", "space_group": "I4/mmm", "property": "relaxed structure and formation energy", "method": {"name": "r²SCAN", "program": "dft", "known_error": "On magnetic metals in our tests, it missed measured formation enthalpies by 0.08 eV per atom and volumes by 2% on average. Its competing phases and elements may have used any of our builds. Put on one zero, their energies agreed within 0.13 meV per atom in nine of ten, but about one magnetic run in fifty ended in another state."}, "notes": ["A learned potential took the relaxation's first steps, and DFT finished it. No distortion of lower symmetry was looked for, except any that an order of spins or orbitals brings, so the crystal may be unstable against one.", "The hull is built from a list of measured and predicted phases of these elements, in the same method. Most of those were relaxed by a learned potential and then loosely by DFT, which in a few left the potential's cell as it was.", "In our tests the cohesive energies of 22 transition metals missed by 0.4 eV per atom on average, and a compound carries its elements' errors in proportion.", "The states at the Fermi level are averaged over about 0.1 eV.", "A label such as Zn1 counts that element's sites, in the structure's order.", "The formation energy is relative to ω-Zr (lower in r²SCAN than its usual form), ferromagnetic bcc Fe and hcp Zn.", "Our list of phases has no other structure of this formula, so none was compared.", "r²SCAN puts the magnetic metals Cr, Fe and Co too low in energy beside many of their compounds, so one that has been made can seem unstable, most of all where that element is among its competing phases. In our tests, the formation energies of CoSb, Co₂P, Zr₂Co, HfCo₂, FeGe, FeSi and Cr₃Si lay about 0.1 to 0.2 eV per atom above measured ones, but those of Pt's alloys with Cr or Fe (CrPt₃, FePt, FePt₃ and Fe₃Pt) lay about as far below.", "r²SCAN can give a metal moments that are too large, or that the real one lacks, and can choose the wrong order."], "values": {"formation_energy_eV_per_atom": -0.042, "energy_above_hull_meV_per_atom": 97, "cohesive_energy_eV_per_atom": 2.82, "band_gap_eV": 0.0, "states_at_fermi_level_per_eV_per_atom": 0.61, "unenhanced_sommerfeld_coefficient_mJ_per_K2_per_mol_of_atoms": 1.43, "density_g_per_cm3": 7.59, "volume_Å3_per_atom": 14.1, "magnetic_order": "antiferromagnetic", "kind_of_order_is_decided_in_this_method": true, "net_moment_μB_per_formula_unit": 0.0, "dimensions_of_bonding": 3, "is_polar": false, "nearest_neighbours_Å": {"Fe–Zn": 2.49, "Zr–Zn": 2.91}, "neighbours": {"Zr": "12 Zn (4 at 2.91 and 8 at 3.12 Å) and 8 Fe at 3.27 Å", "Fe": "8 Zn (4 at 2.49 and 4 at 2.60 Å), 2 Fe at 2.50 Å and 2 Zr at 3.27 Å [icosahedron]", "Zn1": "4 Fe at 2.60 Å, 9 Zn (5 at 2.71 to 2.77 and 4 at 3.16 Å) and 1 Zr at 2.91 Å", "Zn2": "4 Fe at 2.49 Å, 6 Zn (2 at 2.64, 2 at 2.71 and 2 at 2.77 Å) and 2 Zr at 3.12 Å [distorted icosahedron]"}, "lowest_mixture_of_other_formulas": [{"formula": "Zr5Zn39", "space_group": "C2/m", "share_of_atoms": 0.666, "formation_energy_eV_per_atom": -0.203, "structure_is_from": "the Materials Project"}, {"formula": "Fe", "share_of_atoms": 0.305}, {"formula": "ZrFe2Zn20", "space_group": "Fd-3m", "share_of_atoms": 0.029, "formation_energy_eV_per_atom": -0.115, "structure_is_from": "the Materials Project"}], "energy_above_that_mixture_meV_per_atom": 97}, "structure": {"cell": {"a": 8.56, "c": 5.004}, "sites": [["Zr", "2a", 0, 0, 0], ["Fe", "8f", 0.25, 0.25, 0.25], ["Zn", "8i", 0.3404, 0, 0], ["Zn", "8j", 0.2815, 0.5, 0]], "relaxed_in": "r²SCAN", "before_relaxation": {"source": "a calculated one from the Alexandria database", "space_group": "I4/mmm", "cell": {"a": 8.591, "c": 5.009}, "sites": [["Zr", "2a", 0, 0, 0], ["Fe", "8f", 0.25, 0.25, 0.25], ["Zn", "8i", 0.3363, 0, 0], ["Zn", "8j", 0.2808, 0.5, 0]]}}, "run_times": {"relaxation_and_ground_state": ["The learned potential PET-OMat, first guess at the structure, which DFT may not use (13 atoms): 10 s on 4 vCPUs (AMD EPYC).", "r²SCAN single point, 5 runs (13 atoms): from 17 s (160 k-points, light settings) to 35 s (192 k-points, spin-polarised, light settings) on 4 vCPUs (Intel Xeon), summing to 2.3 min.", "r²SCAN single point, 9 runs (spin-polarised): from 15 s (26 atoms, 80 k-points, light settings) to 95 s (26 atoms, 96 k-points, light settings) on 16 vCPUs (Intel Xeon), summing to 5.0 min.", "r²SCAN relaxation, 3 runs (spin-polarised): from 21 s (13 atoms, 256 k-points, 5 steps) to 2.7 min (26 atoms, 128 k-points, 6 steps) on 16 vCPUs (Intel Xeon), summing to 3.7 min.", "r²SCAN single point with band energies (13 atoms, 500 k-points, bands at 224 k-points, spin-polarised): 61 s on 16 vCPUs (Intel Xeon).", "Together these used 2.8 vCPU-hours."]}}